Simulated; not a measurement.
{"series": "on bare TiN(100): a precursor of Si dissociates at its bond to NMe₂", "what_changes": "the rest of the precursor", "about": "These values are gathered from the members' own records, and the series may have further members that aren't given here. A pair of members is compared in the methods that have both. The methods disagree on it if two put it in opposite orders, each by more than any stated margin, and it's otherwise too close to tell if one is within that margin. Signs are counted likewise. A percentage is null where the mean size is within the margin. Agreement between methods doesn't show that they're right.", "quantities": [{"quantity": "the barrier from the lowest earlier minimum on the surface to the saddle, in eV", "methods_and_checks": ["Plane-wave PAW DFT on slabs in the DFT code, with no zero-point terms. A learned potential proposed the structures, r²SCAN+rVV10 converged them, and any other method is a single point on those. This sort of step missed our check against measurements. Against 10 barriers from the gas to the dissociation of H₂, CH₄ and NH₃ on elemental metals, derived from experiments, r²SCAN+rVV10 was off by 0.34 eV on average (55% of their mean size), and too low in 9. Of 24 differences over 0.3 eV between those cases, r²SCAN+rVV10 had the right sign in 24, and was off by 0.26 eV (35%) on average. Most of the references are for a rigid face, where ours relaxes. That of H₂ on Ru is on the way in from the gas, where ours is a later saddle. No precursor was checked. RPBE has no dispersion term, so can put a state that dispersion binds, as it does a large adsorbed molecule, far too high. The methods' agreement is therefore also counted without it."], "members": [{"member": "SiH(NMe₂)₃", "note": "Its own record lists a doubt. The program warned of one of its states in rev-vdW-DF2 and RPBE.", "r²SCAN+rVV10": 0.21, "rev-vdW-DF2": 0.21, "RPBE": 0.17}, {"member": "SiMe₂(NMe₂)₂", "note": "Its own record lists a doubt. The program warned of one of its states in rev-vdW-DF2 and RPBE.", "r²SCAN+rVV10": 0.41, "rev-vdW-DF2": 0.45, "RPBE": 0.74}, {"member": "SiMe₃(NMe₂)", "note": "Its own record lists a doubt. The program warned of one of its states in rev-vdW-DF2 and RPBE.", "r²SCAN+rVV10": 1.25, "rev-vdW-DF2": 1.24, "RPBE": 1.52}], "agreement": {"margin": 0.03, "all methods but RPBE": {"on_each_member's_sign": {"agree": 3, "disagree": 0}, "on_each_pair's_order": {"agree": 3, "disagree": 0}}, "all methods": {"on_each_member's_sign": {"agree": 3, "disagree": 0}, "on_each_pair's_order": {"agree": 3, "disagree": 0}}, "rev-vdW-DF2 against r²SCAN+rVV10": {"on_each_member's_sign": {"agree": 3, "disagree": 0}, "on_each_pair's_order": {"agree": 3, "disagree": 0}, "mean_difference": 0.01, "mean_absolute_difference_as_percent_of_the_mean_size": 2.7, "mean_absolute_difference_in_changes_between_members_as_percent_of_their_mean_size": 4.8}, "RPBE against r²SCAN+rVV10": {"on_each_member's_sign": {"agree": 3, "disagree": 0}, "on_each_pair's_order": {"agree": 3, "disagree": 0}, "mean_difference": 0.187, "mean_absolute_difference_as_percent_of_the_mean_size": 34.2, "mean_absolute_difference_in_changes_between_members_as_percent_of_their_mean_size": 35.6}}}, {"quantity": "the largest rise on the whole way from the reactants to the products, any desorption included, in eV", "methods_and_checks": ["Plane-wave PAW DFT on slabs in the DFT code, with no zero-point terms. A learned potential proposed the structures, r²SCAN+rVV10 converged them, and any other method is a single point on those. This sort of step missed our check against measurements. Against 10 barriers from the gas to the dissociation of H₂, CH₄ and NH₃ on elemental metals, derived from experiments, r²SCAN+rVV10 was off by 0.34 eV on average (55% of their mean size), and too low in 9. Of 24 differences over 0.3 eV between those cases, r²SCAN+rVV10 had the right sign in 24, and was off by 0.26 eV (35%) on average. Most of the references are for a rigid face, where ours relaxes. That of H₂ on Ru is on the way in from the gas, where ours is a later saddle. No precursor was checked. RPBE has no dispersion term, so can put a state that dispersion binds, as it does a large adsorbed molecule, far too high. The methods' agreement is therefore also counted without it."], "members": [{"member": "SiH(NMe₂)₃", "note": "Its own record lists a doubt. The program warned of one of its states in rev-vdW-DF2 and RPBE.", "r²SCAN+rVV10": 0.21, "rev-vdW-DF2": 0.21, "RPBE": 1.5}, {"member": "SiMe₂(NMe₂)₂", "note": "Its own record lists a doubt. The program warned of one of its states in rev-vdW-DF2 and RPBE.", "r²SCAN+rVV10": 0.41, "rev-vdW-DF2": 0.45, "RPBE": 1.64}, {"member": "SiMe₃(NMe₂)", "note": "Its own record lists a doubt. The program warned of one of its states in rev-vdW-DF2 and RPBE.", "r²SCAN+rVV10": 1.25, "rev-vdW-DF2": 1.24, "RPBE": 2.2}], "agreement": {"margin": 0.03, "all methods but RPBE": {"on_each_member's_sign": {"agree": 3, "disagree": 0}, "on_each_pair's_order": {"agree": 3, "disagree": 0}}, "all methods": {"on_each_member's_sign": {"agree": 3, "disagree": 0}, "on_each_pair's_order": {"agree": 3, "disagree": 0}}, "rev-vdW-DF2 against r²SCAN+rVV10": {"on_each_member's_sign": {"agree": 3, "disagree": 0}, "on_each_pair's_order": {"agree": 3, "disagree": 0}, "mean_difference": 0.01, "mean_absolute_difference_as_percent_of_the_mean_size": 2.7, "mean_absolute_difference_in_changes_between_members_as_percent_of_their_mean_size": 4.8}, "RPBE against r²SCAN+rVV10": {"on_each_member's_sign": {"agree": 3, "disagree": 0}, "on_each_pair's_order": {"agree": 3, "disagree": 0}, "mean_difference": 1.16, "mean_absolute_difference_as_percent_of_the_mean_size": 185.6, "mean_absolute_difference_in_changes_between_members_as_percent_of_their_mean_size": 32.7}}}, {"quantity": "the saddle's energy from the gas, in eV", "methods_and_checks": ["Plane-wave PAW DFT on slabs in the DFT code, with no zero-point terms. A learned potential proposed the structures, r²SCAN+rVV10 converged them, and any other method is a single point on those. This sort of step missed our check against measurements. Against 10 barriers from the gas to the dissociation of H₂, CH₄ and NH₃ on elemental metals, derived from experiments, r²SCAN+rVV10 was off by 0.34 eV on average (55% of their mean size), and too low in 9. Of 24 differences over 0.3 eV between those cases, r²SCAN+rVV10 had the right sign in 24, and was off by 0.26 eV (35%) on average. Most of the references are for a rigid face, where ours relaxes. That of H₂ on Ru is on the way in from the gas, where ours is a later saddle. No precursor was checked. RPBE has no dispersion term, so can put a state that dispersion binds, as it does a large adsorbed molecule, far too high. The methods' agreement is therefore also counted without it."], "members": [{"member": "SiH(NMe₂)₃", "note": "Its own record lists a doubt. The program warned of one of its states in rev-vdW-DF2 and RPBE.", "r²SCAN+rVV10": -1.18, "rev-vdW-DF2": -0.84, "RPBE": 1.5}, {"member": "SiMe₂(NMe₂)₂", "note": "Its own record lists a doubt.", "rev-vdW-DF2": -0.72, "RPBE": 1.64}, {"member": "SiMe₃(NMe₂)", "note": "Its own record lists a doubt. The program warned of one of its states in RPBE.", "r²SCAN+rVV10": 0.04, "rev-vdW-DF2": 0.26, "RPBE": 2.2}]}, {"quantity": "the adsorption energy, in eV", "methods_and_checks": ["Plane-wave PAW DFT on slabs in the DFT code, with no zero-point terms. A learned potential proposed the structures, r²SCAN+rVV10 converged them, and any other method is a single point on those. This sort of step missed our check against measurements. Against 10 barriers from the gas to the dissociation of H₂, CH₄ and NH₃ on elemental metals, derived from experiments, r²SCAN+rVV10 was off by 0.34 eV on average (55% of their mean size), and too low in 9. Of 24 differences over 0.3 eV between those cases, r²SCAN+rVV10 had the right sign in 24, and was off by 0.26 eV (35%) on average. Most of the references are for a rigid face, where ours relaxes. That of H₂ on Ru is on the way in from the gas, where ours is a later saddle. No precursor was checked. RPBE has no dispersion term, so can put a state that dispersion binds, as it does a large adsorbed molecule, far too high. The methods' agreement is therefore also counted without it."], "members": [{"member": "SiH(NMe₂)₃", "note": "Its own record lists a doubt. The program warned of one of its states in rev-vdW-DF2 and RPBE.", "r²SCAN+rVV10": -1.38, "rev-vdW-DF2": -1.05, "RPBE": 1.32}, {"member": "SiMe₂(NMe₂)₂", "note": "Its own record lists a doubt. The program warned of one of its states in rev-vdW-DF2 and RPBE.", "r²SCAN+rVV10": -1.43, "rev-vdW-DF2": -1.17, "RPBE": 0.9}, {"member": "SiMe₃(NMe₂)", "note": "Its own record lists a doubt. The program warned of one of its states in rev-vdW-DF2 and RPBE.", "r²SCAN+rVV10": -1.21, "rev-vdW-DF2": -0.98, "RPBE": 0.68}], "agreement": {"margin": 0.03, "all methods but RPBE": {"on_each_member's_sign": {"agree": 3, "disagree": 0}, "on_each_pair's_order": {"agree": 3, "disagree": 0}}, "all methods": {"on_each_member's_sign": {"agree": 0, "disagree": 3}, "on_each_pair's_order": {"agree": 1, "disagree": 2}}, "rev-vdW-DF2 against r²SCAN+rVV10": {"on_each_member's_sign": {"agree": 3, "disagree": 0}, "on_each_pair's_order": {"agree": 3, "disagree": 0}, "mean_difference": 0.273, "mean_absolute_difference_as_percent_of_the_mean_size": 20.4, "mean_absolute_difference_in_changes_between_members_as_percent_of_their_mean_size": 45.5}, "RPBE against r²SCAN+rVV10": {"on_each_member's_sign": {"agree": 0, "disagree": 3}, "on_each_pair's_order": {"agree": 1, "disagree": 2}, "mean_difference": 2.31, "mean_absolute_difference_as_percent_of_the_mean_size": 172.1, "mean_absolute_difference_in_changes_between_members_as_percent_of_their_mean_size": 368.2}}}, {"quantity": "the reaction energy, in eV", "methods_and_checks": ["Plane-wave PAW DFT on slabs in the DFT code, with no zero-point terms. A learned potential proposed the structures, r²SCAN+rVV10 converged them, and any other method is a single point on those. This sort of step missed our check against measurements. Against 10 barriers from the gas to the dissociation of H₂, CH₄ and NH₃ on elemental metals, derived from experiments, r²SCAN+rVV10 was off by 0.34 eV on average (55% of their mean size), and too low in 9. Of 24 differences over 0.3 eV between those cases, r²SCAN+rVV10 had the right sign in 24, and was off by 0.26 eV (35%) on average. Most of the references are for a rigid face, where ours relaxes. That of H₂ on Ru is on the way in from the gas, where ours is a later saddle. No precursor was checked. RPBE has no dispersion term, so can put a state that dispersion binds, as it does a large adsorbed molecule, far too high. The methods' agreement is therefore also counted without it."], "members": [{"member": "SiH(NMe₂)₃", "note": "Its own record lists a doubt. The program warned of one of its states in rev-vdW-DF2 and RPBE.", "r²SCAN+rVV10": -1.48, "rev-vdW-DF2": -1.16, "RPBE": 0.65}, {"member": "SiMe₂(NMe₂)₂", "note": "Its own record lists a doubt.", "r²SCAN+rVV10": -1.52, "rev-vdW-DF2": -1.19, "RPBE": 0.97}, {"member": "SiMe₃(NMe₂)", "note": "Its own record lists a doubt.", "rev-vdW-DF2": -0.65, "RPBE": 1.11}]}]}